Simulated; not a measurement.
{"formula": "La2PdAgSb4", "space_group": "P-4m2", "property": "orbital make-up of the electronic states", "method": {"name": "r²SCAN+rVV10, with Löwdin's projections of the states", "program": "our DFT code", "known_error": "In our tests on 61 crystals, our DFT code and VASP agreed within 0.05 eV on a centre and 1 point on a share nine times in ten, but another choice of orbitals often changes a share by 10 to 60% of itself, and typically moves a centre by 0.1 eV, or by 0.3 for an early metal's d and 0.7 for a metal's p."}, "notes": ["Our DFT code projects the states on free atoms' orbitals, made orthogonal by Löwdin's method, and our own script averages over energy, so counts and shares are approximate.", "A shell's centre is the mean energy of the middle 80% of its filled states, over all its element's atoms, and its marks are the means around their 10% and 90% points. Its count includes its share of the bonds, so a formally empty shell has one too.", "Energies are from the Fermi level, and states are counted down to −12 eV, or −17 for La 5d, Sb 5s and Sb 5p. A shell may have gaps between its marks, so its centre is a mean and needn't be a level. Weight in a distant band can pull a mark far out, and the centre too.", "Densities of states are of both spins, and are converged to about 5%, except beside narrow peaks and in dips. Those at the Fermi level are averaged over about 0.1 eV, so beside a steep edge they take in its tail.", "The rest of the states lies in shells that aren't named, such as most elements' outer s, or in no orbital, as between the atoms. Most metals' empty p shells aren't projected on, so their neighbours' counts and shares take in part of that weight.", "The d shell of La is wide enough to take in part of the neighbours' states, so its weight in the filled states and at the Fermi level can be too high.", "The f shell of La is empty in the free atom, so its count is mixed in from other states, and its weight in the filled states and at the Fermi level depends much on the projection.", "These states are calculated without spin–orbit coupling, which would split Sb 5p."], "structure": {"cell": {"a": 4.452, "c": 10.421}, "sites": [["La", "2g", 0, 0.5, 0.2537], ["Pd", "1a", 0, 0, 0], ["Ag", "1b", 0.5, 0.5, 0], ["Sb", "1c", 0.5, 0.5, 0.5], ["Sb", "1d", 0, 0, 0.5], ["Sb", "2g", 0, 0.5, 0.8426]], "relaxed_in": "r²SCAN+rVV10", "starting_structure": "a calculated one from the Open Quantum Materials Database"}, "values": {"filled_shells": {"La 5d": {"electrons_per_atom": 2.2, "centre_eV": -2.42, "lower_mark_eV": null, "upper_mark_eV": -0.4}, "La 4f": {"electrons_per_atom": 0.2, "centre_eV": -1.47, "lower_mark_eV": -5.1, "upper_mark_eV": -0.1}, "Pd 4d": {"electrons_per_atom": 9.4, "centre_eV": -2.71, "lower_mark_eV": -4.0, "upper_mark_eV": -1.0}, "Ag 4d": {"electrons_per_atom": 9.8, "centre_eV": -5.09, "lower_mark_eV": -5.5, "upper_mark_eV": -3.5}, "Sb 5s": {"electrons_per_atom": 1.6, "centre_eV": -9.22, "lower_mark_eV": -10.5, "upper_mark_eV": -4.9}, "Sb 5p": {"electrons_per_atom": 3.5, "centre_eV": -2.57, "lower_mark_eV": -5.4, "upper_mark_eV": -0.6}}, "states_at_the_fermi_level_per_eV_per_atom": 0.5, "mean_states_per_eV_per_atom_in_ranges_from_the_fermi_level": {"−1.5 to 0 eV": 0.69, "−0.3 to 0 eV": 0.6, "0 to 0.3 eV": 0.42, "0 to 1.5 eV": 0.25}, "shares_at_the_fermi_level_percent": {"Sb 5p": 50, "La 5d": 22, "Pd 4d": 12, "La 4f": 6, "Sb 5s": 3, "Ag 4d": 2, "the rest": 5}, "states_at_the_fermi_level_per_eV_per_atom_of_its_element": {"La 5d": 0.44, "La 4f": 0.12, "Pd 4d": 0.48, "Ag 4d": 0.088, "Sb 5s": 0.025, "Sb 5p": 0.5}}, "ground_state": {"method": "r²SCAN+rVV10", "program": "our DFT code", "energy_above_hull_meV_per_atom": 28, "magnetic_order": "none"}, "notes_on_the_results": {"notes": ["Part of La 5d lies far down, among the s bands, which pull its lower mark down to −8.0 eV, so that isn't given as a value.", "Within 1.5 eV of the Fermi level the density of states, per eV and atom and averaged over about 0.1 eV, is highest (1.01) at −1.30 eV. Within 1.5 eV of the Fermi level it is lowest (0.15) at +0.90 eV."]}, "run_times": {"this_property": ["Our DFT code, r²SCAN+rVV10 single point with density of states (8 atoms, 256 k-points, 1,575-point k-mesh for the density of states): 29 s on 16 vCPUs (AMD EPYC)."]}}